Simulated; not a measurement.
{"formula": "BaZn2O3", "space_group": "Immm", "property": "effective masses", "method": {"name": "r²SCAN without spin–orbit coupling or phonons, as the bare bands' conductivity masses, averaged over each edge's carriers at 300 K", "program": "The DFT code and BoltzTraP2 26.3.1", "known_error": "In our tests against HSE06 with spin–orbit coupling, r²SCAN's mean masses were 8% off for the electrons of 12 semiconductors and 13% off for the holes of nine, which were mostly too light."}, "notes": ["A carrier's mass is the harmonic mean over directions.", "The distance to the next band is the least at one k-point, among the states within 0.1 eV of the edge.", "Coordinates of k are in the reciprocal axes of the conventional cell.", "The remaining notes are on the crystal's structure and ground state.", "The gap of an oxide of Zn, Cd, In or tetravalent Sn in r²SCAN is often half the real one."], "structure": {"cell": {"a": 3.531, "b": 4.31, "c": 10.469}, "sites": [["Ba", "2a", 0, 0, 0], ["Zn", "4i", 0, 0, 0.3111], ["O", "2c", 0.5, 0.5, 0], ["O", "4j", 0.5, 0, 0.2146]], "relaxed_in": "r²SCAN", "starting_structure": "a calculated one from the Alexandria database"}, "values": {"electron_mass_mₑ": 0.34, "electron_masses_by_direction_mₑ": {"along c": 0.31, "along a": 0.32, "along b": 0.38}, "electron_density_of_states_mass_mₑ": 0.33, "effective_density_of_conduction_states_at_300_K_per_cm3": 4.7e+18, "conduction_bottom_at": "Γ", "distance_to_the_next_conduction_band_eV": 2.03, "hole_mass_mₑ": 1.1, "hole_masses_by_direction_mₑ": {"along b": 0.46, "along a": 1.9, "along c": 6.9}, "hole_density_of_states_mass_mₑ": 2.9, "effective_density_of_valence_states_at_300_K_per_cm3": 1.3e+20, "valence_top_at": "zone-boundary point k = (0.5, 0.5, 0)", "distance_to_the_next_valence_band_eV": 0.26}, "ground_state": {"method": "r²SCAN", "program": "dft", "energy_above_hull_meV_per_atom": 23, "magnetic_order": "none"}, "run_times": {"this_property": ["r²SCAN single point with band energies, 5 runs (6 atoms, 128 k-points): from 3 s (bands at 112 k-points) to 6 s (bands at 320 k-points) on 4 vCPUs (AMD EPYC), summing to 26 s.", "BoltzTraP2, band interpolation and Boltzmann transport (6 atoms, 3 bands, 619 irreducible k-points): 10 s on 4 vCPUs (AMD EPYC).", "Together these used 2.4 vCPU-minutes."]}}